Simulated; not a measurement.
{"formula": "Ti2Pd", "space_group": "I4/mmm", "property": "orbital make-up of the electronic states", "method": {"name": "r²SCAN, with Löwdin's projections of the states", "program": "our DFT code", "known_error": "In our tests on 61 crystals, our DFT code and VASP agreed within 0.05 eV on a centre and 1 point on a share nine times in ten, but another choice of orbitals often changes a share by 10 to 60% of itself, and typically moves a centre by 0.1 eV, or by 0.3 for an early metal's d and 0.7 for a metal's p."}, "notes": ["Our DFT code projects the states on free atoms' orbitals, made orthogonal by Löwdin's method, and our own script averages over energy, so counts and shares are approximate.", "A shell's centre is the mean energy of the middle 80% of its filled states, over all its element's atoms, and its marks are the means around their 10% and 90% points. Its count includes its share of the bonds, so a formally empty shell has one too.", "Energies are from the Fermi level, and states are counted down to −12 eV, or −17 for Ti 3d. A shell may have gaps between its marks, so its centre is a mean and needn't be a level. Weight in a distant band can pull a mark far out, and the centre too.", "Densities of states are of both spins, and are converged to about 5%, except beside narrow peaks and in dips. Those at the Fermi level are averaged over about 0.1 eV, so beside a steep edge they take in its tail.", "The rest of the states lies in shells that aren't named, such as most elements' outer s, or in no orbital, as between the atoms. Most metals' empty p shells aren't projected on, so their neighbours' counts and shares take in part of that weight."], "structure": {"cell": {"a": 3.102, "c": 9.933}, "sites": [["Ti", "4e", 0, 0, 0.3359], ["Pd", "2a", 0, 0, 0]], "relaxed_in": "r²SCAN", "starting_structure": "a measured one from the Crystallography Open Database"}, "values": {"filled_shells": {"Ti 3d": {"electrons_per_atom": 2.9, "centre_eV": -1.55, "lower_mark_eV": -4.3, "upper_mark_eV": -0.4}, "Pd 4d": {"electrons_per_atom": 9.2, "centre_eV": -4.09, "lower_mark_eV": -5.0, "upper_mark_eV": -2.6}}, "states_at_the_fermi_level_per_eV_per_atom": 0.58, "mean_states_per_eV_per_atom_in_ranges_from_the_fermi_level": {"−1.5 to 0 eV": 1.09, "−0.3 to 0 eV": 0.61, "0 to 0.3 eV": 0.61, "0 to 1.5 eV": 1.39}, "shares_at_the_fermi_level_percent": {"Ti 3d": 70, "Pd 4d": 12, "the rest": 18}, "states_at_the_fermi_level_per_eV_per_atom_of_its_element": {"Ti 3d": 0.61, "Pd 4d": 0.2}}, "ground_state": {"method": "r²SCAN", "program": "our DFT code", "energy_above_hull_meV_per_atom": 0, "magnetic_order": "none"}, "notes_on_the_results": {"notes": ["Within 1.5 eV of the Fermi level the density of states, per eV and atom and averaged over about 0.1 eV, is highest (2.45) at −1.00 eV. It stays above half of that from −1.18 to −0.78 eV. Within 1.5 eV of the Fermi level it is lowest (0.58) at the Fermi level."]}, "run_times": {"this_property": ["Our DFT code, r²SCAN single point with density of states (3 atoms, 12×12×12 k-mesh, 22×22×22 k-mesh for the density of states): 12 s on 4 vCPUs (AMD EPYC)."]}}